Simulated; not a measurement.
{"formula": "Fe2Ni5Pt4", "space_group": "C2/m", "property": "relaxed structure and formation energy", "method": {"name": "r²SCAN", "program": "dft", "known_error": "On magnetic metals in our tests, it missed measured formation enthalpies by 0.08 eV per atom and volumes by 2% on average. Its competing phases and elements may have used any of our builds. Put on one zero, their energies agreed within 0.13 meV per atom in nine of ten, but about one magnetic run in fifty ended in another state."}, "notes": ["A learned potential took the relaxation's first steps, and DFT finished it. No distortion of lower symmetry was looked for, except any that an order of spins or orbitals brings, so the crystal may be unstable against one.", "The values with spin–orbit coupling rest on a further run, with no atom moved and the spins started along c. All the others leave it out.", "The hull is built from a list of measured and predicted phases of these elements, in the same method. Most of those were relaxed by a learned potential and then loosely by DFT, which in a few left the potential's cell as it was.", "In our tests the cohesive energies of 22 transition metals missed by 0.4 eV per atom on average, and a compound carries its elements' errors in proportion.", "The states at the Fermi level are averaged over about 0.1 eV.", "A label such as Ni1 counts that element's sites, in the structure's order.", "The formation energy is relative to ferromagnetic bcc Fe, ferromagnetic fcc Ni and fcc Pt.", "Our list of phases has no other structure of this formula, so none was compared.", "r²SCAN puts the magnetic metals Cr, Fe and Co too low in energy beside many of their compounds, so one that has been made can seem unstable, most of all where that element is among its competing phases. In our tests, the formation energies of CoSb, Co₂P, Zr₂Co, HfCo₂, FeGe, FeSi and Cr₃Si lay about 0.1 to 0.2 eV per atom above measured ones, but those of Pt's alloys with Cr or Fe (CrPt₃, FePt, FePt₃ and Fe₃Pt) lay about as far below.", "r²SCAN can give a metal moments that are too large, or that the real one lacks, and can choose the wrong order."], "structure": {"cell": {"a": 13.42, "b": 3.725, "c": 5.767, "beta": 103.47}, "sites": [["Fe", "4i", 0.0984, 0, 0.4491], ["Ni", "2a", 0, 0, 0], ["Ni", "4i", 0.2719, 0, 0.3756], ["Ni", "4i", 0.3631, 0, 0.8102], ["Pt", "4i", 0.183, 0, 0.9036], ["Pt", "4i", 0.4584, 0, 0.2677]], "relaxed_in": "r²SCAN", "before_relaxation": {"source": "a calculated one from the Alexandria database", "space_group": "C2/m", "cell": {"a": 13.512, "b": 3.748, "c": 5.814, "beta": 103.42}, "sites": [["Fe", "4i", 0.0974, 0, 0.4495], ["Ni", "2a", 0, 0, 0], ["Ni", "4i", 0.2715, 0, 0.376], ["Ni", "4i", 0.3633, 0, 0.809], ["Pt", "4i", 0.1829, 0, 0.9045], ["Pt", "4i", 0.458, 0, 0.2696]]}}, "values": {"formation_energy_eV_per_atom": -0.166, "energy_above_hull_meV_per_atom": 63, "cohesive_energy_eV_per_atom": 5.19, "band_gap_eV": 0.0, "states_at_fermi_level_per_eV_per_atom": 0.83, "unenhanced_sommerfeld_coefficient_mJ_per_K2_per_mol_of_atoms": 1.96, "density_g_per_cm3": 14.04, "volume_Å3_per_atom": 12.74, "magnetic_order": "ferromagnetic", "kind_of_order_is_decided_in_this_method": true, "net_moment_μB_per_formula_unit": 11.57, "formation_energy_with_spin_orbit_eV_per_atom": -0.16, "band_gap_with_spin_orbit_eV": 0.0, "states_at_fermi_level_with_spin_orbit_per_eV_per_atom": 0.82, "dimensions_of_bonding": 3, "is_polar": false, "nearest_neighbours_Å": {"Fe–Ni": 2.46, "Ni–Pt": 2.54}, "neighbours": {"Fe": "6 Ni at 2.46 to 2.62 Å, 5 Pt (1 at 2.60, 2 at 2.68 and 2 at 2.70 Å) and 1 Fe at 2.83 Å [cuboctahedron]", "Ni1": "6 Pt (4 at 2.56 and 2 at 2.64 Å), 2 Fe at 2.62 Å and 4 Ni at 2.67 Å [cuboctahedron]", "Ni2": "3 Fe (1 at 2.46 and 2 at 2.59 Å), 5 Ni (2 at 2.50, 1 at 2.52 and 2 at 2.64 Å) and 4 Pt (2 at 2.62, 1 at 2.71 and 1 at 2.72 Å) [cuboctahedron]", "Ni3": "2 Fe at 2.52 Å, 5 Ni (1 at 2.52, 2 at 2.64 and 2 at 2.67 Å) and 5 Pt at 2.54 to 2.66 Å [cuboctahedron]", "Pt1": "7 Ni at 2.60 to 2.71 Å, 1 Fe at 2.60 Å and 4 Pt (2 at 2.65 and 2 at 2.68 Å) [cuboctahedron]", "Pt2": "5 Ni at 2.54 to 2.72 Å, 3 Pt (1 at 2.65 and 2 at 2.68 Å) and 4 Fe (2 at 2.68 and 2 at 2.70 Å) [cuboctahedron]"}, "lowest_mixture_of_other_formulas": [{"formula": "FeNiPt2", "space_group": "P4/mmm", "share_of_atoms": 0.455, "formation_energy_eV_per_atom": -0.305, "structure_is_from": "the Materials Project"}, {"formula": "Ni3Pt", "space_group": "Pm-3m", "share_of_atoms": 0.273, "formation_energy_eV_per_atom": -0.09, "structure_is_from": "the Materials Project"}, {"formula": "FeNi2Pt", "space_group": "P4/mmm", "share_of_atoms": 0.273, "formation_energy_eV_per_atom": -0.242, "structure_is_from": "Alexandria"}], "energy_above_that_mixture_meV_per_atom": 63}, "run_times": {"relaxation_and_ground_state": ["The learned potential PET-OMat, first guess at the structure, which DFT may not use (11 atoms): 9 s on 4 vCPUs (Intel Xeon).", "r²SCAN single point, 2 runs (11 atoms): 27 s (72 k-points, spin-polarised) and 30 s (336 k-points, light settings) on 4 vCPUs (Intel Xeon).", "r²SCAN single point, 18 runs (spin-polarised): from 9 s (11 atoms, 360 k-points, light settings) to 78 s (22 atoms, 192 k-points, light settings) on 16 vCPUs, summing to 12 min.", "r²SCAN relaxation, 3 runs (spin-polarised): from 37 s (11 atoms, 280 k-points, 5 steps) to 2.9 min (22 atoms, 150 k-points, 10 steps) on 16 vCPUs, summing to 4.2 min.", "r²SCAN single point with band energies, 2 runs (11 atoms, 720 k-points, bands at 216 k-points, spin-polarised): 70 s to 1.8 min each on 16 vCPUs (Intel Xeon).", "r²SCAN single point with density of states (11 atoms, 135 k-points, 1,080-point k-mesh for the density of states, spin-polarised): 33 s on 16 vCPUs (Intel Xeon).", "r²SCAN+SOC single point with density of states (11 atoms, 135 k-points, 1,080-point k-mesh for the density of states): 62 s on 16 vCPUs (AMD EPYC).", "Together these used 5.6 vCPU-hours."]}}